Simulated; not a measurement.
{"formula": "LaNiB3O7", "space_group": "Cmme", "property": "Bader charges", "method": {"name": "r²SCAN+U (U = 2.4 eV on Ni), with Bader's analysis of the density", "program": "our DFT code", "known_error": "In our tests on over 100 crystals, our DFT code's and VASP's mean charges of an element differed by 0.01 e in the median, and by about 0.3 e at most, in perchlorates, where our DFT code's match a calculation with all the electrons."}, "notes": ["Sites are numbered by element in the order of the structure's list, and are given only where an element's atoms differ by 0.05 e or more.", "A Bader charge is not an oxidation state: in a salt it's usually smaller, and in an alloy it also counts how the atoms share the space.", "Our own script averages the atoms' charges, and gives any maximum of the density on a bond between two like atoms of a non-metal or metalloid to those atoms.", "The remaining notes are on the crystal's structure and ground state.", "In our tests on oxides of divalent Mn or Ni, the gap in r²SCAN with a U was mostly too narrow, by up to 1.8 eV.", "r²SCAN+U can choose the wrong magnetic order, or give one to a crystal that really has none."], "structure": {"cell": {"a": 8.032, "b": 11.842, "c": 4.605}, "sites": [["La", "4e", 0.25, 0.25, 0], ["Ni", "4c", 0, 0, 0], ["B", "4b", 0.25, 0, 0.5], ["B", "8m", 0, 0.135, 0.4598], ["O", "4g", 0, 0.25, 0.3258], ["O", "8m", 0, 0.1398, 0.7636], ["O", "16o", 0.1475, 0.0758, 0.3177]], "relaxed_in": "r²SCAN+U (U = 2.4 eV on Ni)", "starting_structure": "a calculated one from the Open Quantum Materials Database"}, "values": {"mean_charges_e": {"La": 2.27, "Ni": 1.33, "B": 2.43, "O": -1.55}, "charges_of_unlike_sites_e": {"O1": -1.58, "O2": -1.51, "O3": -1.57}, "mean_basin_volumes_Å3": {"La": 17.8, "Ni": 8.8, "B": 1.2, "O": 11.3}}, "ground_state": {"method": "r²SCAN+U", "program": "our DFT code", "energy_above_hull_meV_per_atom": 0, "magnetic_order": "antiferromagnetic"}, "run_times": {"this_property": ["Our DFT code, r²SCAN+U single point with Bader charges (24 atoms, 192 k-points, spin-polarised): 53 s on 16 vCPUs (AMD EPYC)."]}}